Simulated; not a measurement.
{"formula": "PbCdMnF6", "space_group": "P-31c", "property": "magnetic ground state among collinear orders", "method": {"name": "r²SCAN+U (U = 1.7 eV on Mn)", "program": "dft", "known_error": "On oxides and halides with a U in our tests, it told rightly whether a magnet has a net moment or is an antiferromagnet in 158 of 184, missed measured ordered moments by 0.3 μB on average, and gave an order to 10 of 11 that really have none. Its competing phases and elements may have used any of our builds. Put on one zero, their energies agreed within 0.13 meV per atom in nine of ten, but about one magnetic run in fifty ended in another state."}, "notes": ["The moments are spins alone, and a site's is that within a sphere whose radius is about 0.4 of its atom's shortest bond.", "The values with spin–orbit coupling rest on a further run, with no atom moved and the spins started along c. All the others leave it out.", "In our tests on five chlorides and bromides, the gap in r²SCAN with a U was up to 1.5 eV too narrow. We have tested no fluoride, whose gap may be several eV too narrow.", "With spin–orbit coupling a gap in r²SCAN+U is usually too narrow, so it needn't be nearer the real one than the gap without."], "caution": "Some of these results are doubtful; see the notes after them.", "values": {"magnetic_order": "ferromagnetic", "kind_of_order_is_decided_in_this_method": false, "net_moment_μB_per_formula_unit": 5.0, "magnetisation_T": 0.4, "site_moments_μB": {"Mn": 4.27}, "with_spin_orbit": {"sizes_of_spin_moments_μB": {"Mn": 4.27}, "net_spin_moment_μB_per_formula_unit": 5.0}, "without_it_on_the_same_k_points": {"sizes_of_spin_moments_μB": {"Mn": 4.27}, "net_spin_moment_μB_per_formula_unit": 5.0}, "list_of_orders": [{"order": "spins opposed in 2/3 of the Mn–Mn pairs at 5.74 Å and 1/3 at 6.07 Å", "energy_meV_per_magnetic_atom": -0.1}, {"order": "spins opposed in none of the Mn–Mn pairs at 5.74 Å and all at 6.07 Å", "energy_meV_per_magnetic_atom": -0.1}, {"order": "spins opposed in none of the Mn–Mn pairs at 5.74 Å and half at 6.07 Å", "energy_meV_per_magnetic_atom": 0.0}, {"order": "parallel spins", "energy_meV_per_magnetic_atom": 0}]}, "structure": {"cell": {"a": 5.743, "c": 10.176}, "sites": [["Pb", "2b", 0, 0, 0], ["Cd", "2c", "1/3", "2/3", 0.25], ["Mn", "2d", "2/3", "1/3", 0.25], ["F", "12i", 0.0146, 0.3611, 0.6385]], "relaxed_in": "r²SCAN+U (U = 1.7 eV on Mn)", "starting_structure": "a calculated one from the Alexandria database"}, "ground_state": {"method": "r²SCAN+U", "program": "dft", "energy_above_hull_meV_per_atom": 46}, "notes_on_the_results": {"notes": ["By their coarse meshes of k-points, the list's energies can be several meV off.", "The lowest orders that were compared lie within 1 meV per magnetic atom of each other, so in this method the crystal would order only below about 10 K, if at all, unless other pairs of spins couple more strongly.", "The magnetic order is undecided, since the lowest states are too close to rank with confidence. One of them has opposed spins and no net moment, and the values are for another.", "No state is clearly lower than this one, of those found from six collinear starts. The list's distances and energies, per Mn, are from rougher runs with fewer k-points, on the structure relaxed from parallel spins. With the two compared states relaxed and with the full k-points, the lowest of them lies 0.1 meV per Mn below this state, which is too little to count. The gap depends on the order: in r²SCAN+U and on the same k-points, another state, with opposed spins and no net moment, has a gap that is 0.20 eV wider. The list leaves out further states, from 0.0 up."]}}